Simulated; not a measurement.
{"formula": "Gd7Ti8O26", "space_group": "P1", "property": "band gap and magnetic moments under pressure", "method": {"name": "r²SCAN+U (U = 1.4 eV on Ti), from cells of slightly less and more volume with the shape and atoms relaxed, at 0 K", "program": "dft", "known_error": "In our tests of r²SCAN on nine mostly stiff crystals without moments, the gap's dE/d ln V was on average 1.0 eV from the measured one and its dE/dP 7 meV per GPa, though a soft crystal's error per GPa can be many times that, and those tests say nothing of a magnet's slopes."}, "notes": ["The remaining notes are on the crystal's structure and ground state.", "In our tests on oxides, the gap in r²SCAN with a U missed measured ones by 0.5 eV on average, and was about as often too wide as too narrow.", "r²SCAN+U can choose the wrong magnetic order, or give one to a crystal that really has none."], "caution": "Some of these results are doubtful; see the notes after them.", "values": {"gap_slope_with_pressure_meV_per_GPa": null, "gap_slope_with_log_volume_eV": null, "least_direct_gap_slope_with_log_volume_eV": null, "log_moment_slope_with_log_volume": 0.03, "hydrostatic_bulk_modulus_GPa": 123}, "structure": {"cell": {"a": 7.191, "b": 7.257, "c": 10.25, "alpha": 89.46, "beta": 88.88, "gamma": 89.79}, "sites": [["Gd", "1a", 0, 0, 0], ["Gd", "1a", -0.01, 0.5085, 0.0003], ["Gd", "1a", 0.2204, 0.7599, 0.2679], ["Gd", "1a", 0.2523, 0.2314, 0.7361], ["Gd", "1a", 0.502, 0.5254, 0.5028], ["Gd", "1a", 0.5337, 0.0123, 0.4724], ["Gd", "1a", 0.762, 0.2563, 0.7324], ["Ti", "1a", 0.0127, 0.0138, 0.4963], ["Ti", "1a", 0.0336, 0.5167, 0.519], ["Ti", "1a", 0.2585, 0.7704, 0.756], ["Ti", "1a", 0.2606, 0.2604, 0.2432], ["Ti", "1a", 0.4993, 0.0238, 0.9956], ["Ti", "1a", 0.5064, 0.4722, 0.982], ["Ti", "1a", 0.7493, 0.7701, 0.7474], ["Ti", "1a", 0.751, 0.229, 0.2215], ["O", "1a", 0.0024, 0.2583, 0.8686], ["O", "1a", 0.0036, 0.7472, 0.8107], ["O", "1a", 0.0081, 0.2537, 0.1614], ["O", "1a", 0.0166, 0.7525, 0.1141], ["O", "1a", 0.0171, 0.7595, 0.4421], ["O", "1a", 0.0169, 0.2606, 0.5824], ["O", "1a", 0.1809, 0.4519, 0.3701], ["O", "1a", 0.2121, 0.0611, 0.3723], ["O", "1a", 0.2097, 0.9608, 0.6237], ["O", "1a", 0.2241, 0.5492, 0.629], ["O", "1a", 0.2888, 0.966, 0.8728], ["O", "1a", 0.3082, 0.0395, 0.1279], ["O", "1a", 0.3173, 0.4584, 0.1225], ["O", "1a", 0.3157, 0.5828, 0.8847], ["O", "1a", 0.4899, 0.7541, 0.3687], ["O", "1a", 0.4988, 0.2551, 0.8935], ["O", "1a", 0.5073, 0.2522, 0.6104], ["O", "1a", 0.5087, 0.7586, 0.6693], ["O", "1a", 0.5129, 0.2699, 0.3184], ["O", "1a", 0.7107, 0.9563, 0.8696], ["O", "1a", 0.7061, 0.0389, 0.118], ["O", "1a", 0.7012, 0.4356, 0.1082], ["O", "1a", 0.7041, 0.5587, 0.868], ["O", "1a", 0.7939, 0.542, 0.601], ["O", "1a", 0.8024, 0.9643, 0.6182], ["O", "1a", 0.8225, 0.1113, 0.3809]], "relaxed_in": "r²SCAN+U (U = 1.4 eV on Ti)", "starting_structure": "a calculated one from the Materials Project"}, "ground_state": {"method": "r²SCAN+U", "program": "dft", "energy_above_hull_meV_per_atom": 74, "band_gap_eV": 1.32, "magnetic_order": "ferrimagnetic", "kind_of_order_is_decided_in_this_method": false}, "notes_on_the_results": {"notes": ["With 2% less and more volume (steps of 0.02 in ln V), and the shape and atoms relaxed, in the same magnetic order, the pressure changes by +2.65 and −2.27 GPa, which is a bulk modulus of 123 GPa. Each 1% of volume changes a by 0.22%, b by 0.46% and c by 0.32%, and the angles too.", "The r²SCAN+U gap changes by −19 meV when squeezed and by +37 meV when stretched. Those make no single slope. The squeezed side alone gives a dE/d ln V of 0.95 eV and the stretched side 1.83, and neither counts as a result.", "The least direct gap changes by −16 meV when squeezed and by +35 meV when stretched. Those make no single slope. The squeezed side alone gives a dE/d ln V of 0.81 eV and the stretched side 1.76, and neither counts as a result.", "The integral of the spin density's size, which is 1.23 μB per atom, changes by −0.06% when squeezed and by +0.07% when stretched, so d ln m/d ln V is 0.03. The net moment doesn't change.", "The remaining notes are on the crystal's structure and ground state.", "The magnetic order is undecided, since the lowest states are too close to rank with confidence."]}, "run_times": {"this_property": ["r²SCAN+U relaxation in a fixed cell, 11 runs (41 atoms, 72 k-points, spin-polarised): from 10 min (6 steps) to 18 min (9 steps) on 16 vCPUs, summing to 2.4 h.", "r²SCAN+U single point with band energies, 3 runs (41 atoms, 72 k-points, spin-polarised): from 3.0 min (bands at 54 k-points) to 3.1 min (bands at 55 k-points) on 16 vCPUs (AMD EPYC), summing to 9.2 min.", "Together these used 41 vCPU-hours."]}}